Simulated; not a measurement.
{"material": "amorphous Si₅₅Al₄₅ oxynitride with 38% N", "nominal_atomic_percent": {"Al": 18.06, "N": 22.75, "O": 37.12, "Si": 22.07}, "how_its_cells_were_made": "The learned potential PET-MAD-S 1.6 cooled 6 melts of about 100 atoms (starting temperature 3800 to 4300 K) at 83 to 95 K/ps, with its pressure corrected to DFT's, to 45% of their starting temperature, and then to 300 K in a few ps. VASP, in r²SCAN+rVV10 without spin, then relaxed each glass's atoms and volume at 0 K. Springs kept the hot anions from pairing. So fast a quench leaves more disorder than a real glass has, and the composition may really crystallise or unmix.", "cell": "Number 6 of 6. One cell's values scatter about the glass's.", "atoms_in_the_cell": {"Al": 19, "N": 23, "O": 38, "Si": 22}, "structure": {"method": "A learned potential's quench, last relaxed in r²SCAN+rVV10 by our DFT code.", "cubic_cell_side_angstrom": 10.551, "positions_angstrom": {"Al": [[0.58, 4.49, 2.38], [6.67, 8.71, 6.35], [3.12, 3.94, 0.9], [4.21, 0.72, 4.9], [10.16, 10.48, 0.2], [4.82, 0.01, 8.12], [6.21, 2.31, 1.08], [2.58, 9.4, 9.93], [6.34, 4.31, 8.91], [3.12, 1.27, 2.04], [9.35, 8.75, 6.36], [10.2, 7.95, 9.69], [0.29, 5.1, 9.68], [5.32, 10.37, 0.67], [9.09, 3.67, 7.24], [8.47, 4.76, 0.35], [0.16, 2.12, 8.42], [0.39, 2.37, 0.9], [5.46, 7.32, 9.9]], "N": [[10.28, 4.2, 0.75], [0.56, 3.11, 3.57], [5.75, 8.41, 4.7], [2.53, 9.11, 8.08], [3.01, 7.97, 0.55], [7.32, 5.14, 1.76], [6.16, 3.01, 5.63], [2.65, 4.86, 9.95], [6.96, 0.65, 0.56], [9.14, 6.19, 9.51], [3.97, 6.98, 8.88], [2.38, 10.09, 2.12], [4.01, 1.23, 6.76], [4.84, 3.48, 8.27], [2.12, 2.54, 1.28], [5.29, 8.96, 7.52], [3.44, 7.36, 6.12], [7.98, 10.02, 6.29], [7.55, 4.74, 7.38], [2.16, 2.57, 8.51], [9.08, 1.91, 7.51], [5.92, 0.64, 4.23], [3.34, 7.54, 3.36]], "O": [[1.1, 0.57, 7.52], [4.81, 5.23, 3.02], [5.0, 9.35, 2.2], [7.9, 7.52, 7.24], [1.08, 6.76, 9.73], [4.68, 1.33, 1.35], [10.49, 0.72, 1.75], [7.29, 3.58, 10.19], [7.33, 5.35, 4.55], [8.93, 7.89, 4.9], [3.41, 9.76, 4.87], [8.13, 10.33, 8.86], [10.37, 1.5, 10.02], [0.89, 0.56, 4.16], [4.95, 3.86, 0.87], [5.21, 5.46, 6.14], [6.53, 6.12, 9.14], [4.13, 10.4, 9.8], [6.54, 2.77, 2.73], [7.71, 9.48, 3.04], [10.25, 8.71, 8.06], [0.53, 9.09, 5.88], [2.79, 4.92, 7.25], [6.3, 1.19, 7.76], [2.27, 5.21, 2.17], [8.45, 2.38, 4.3], [0.83, 9.39, 10.24], [3.17, 1.78, 3.82], [1.75, 2.39, 5.87], [9.77, 4.18, 5.76], [2.92, 5.18, 4.7], [8.64, 7.1, 2.57], [10.38, 3.94, 8.45], [9.51, 4.85, 3.32], [6.3, 8.84, 10.34], [5.14, 6.45, 0.81], [10.39, 8.99, 2.9], [8.99, 9.11, 0.21]], "Si": [[5.34, 2.38, 7.04], [8.93, 8.45, 3.42], [3.83, 8.09, 7.62], [1.06, 9.43, 7.33], [1.58, 2.02, 4.32], [3.59, 5.69, 6.1], [2.76, 6.63, 10.0], [2.36, 1.64, 7.17], [7.58, 9.9, 10.29], [8.01, 0.64, 7.47], [6.8, 2.13, 4.17], [9.65, 3.48, 4.36], [6.18, 9.62, 3.58], [8.09, 5.69, 3.14], [3.34, 8.64, 2.06], [3.34, 5.85, 3.29], [0.8, 10.27, 2.8], [4.03, 8.27, 4.81], [6.59, 4.7, 5.85], [7.94, 6.27, 8.26], [3.14, 3.96, 8.52], [5.66, 5.18, 1.63]]}}, "density": {"method": "The volume that VASP's r²SCAN+rVV10 gave after the learned potential's quench.", "known_error": "It was 4% from the measured density (root mean square) in 45 oxide glasses and dense films.", "g_per_cm3": 2.91}, "thermal_conductivity": {"method": "Calculated by the harmonic theory of Allen and Feldman, in r²SCAN+rVV10 without spin, by our plane-wave PAW DFT code. That relaxed the cell's atoms again at its volume, to 0.003 eV/Å, and found its force constants by perturbation theory, at 500 eV and Γ. They were interpolated to 4×4×4 wavevectors, with the long-ranged forces of the Born charges. A mode's diffusivity sums its couplings to the others by the heat flux, and we gave that sum's delta function a Gaussian's standard deviation of 1.6 meV, which is four spacings of the lower half of the modes. The modes have Bose–Einstein statistics, and the structure is frozen at every temperature. Anharmonicity, the long free paths of sound waves, any electrons' heat and a film's interfaces are left out.", "known_error": "It usually reads low, and it failed its check on films. For about 55 bulk oxide glasses at room temperature, it gave a median 0.8 of the measured value, and 0.65 to 1.1 for eight in ten. About a quarter of those were measured as diffusivities, which we multiplied by our own heat capacities. For 19 oxide and nitride films the median was 0.8 too, but that range was 0.5 to 1.6, and it predicted the changes between one laboratory's films no better than assuming none. In–Zn and In–Ga–Zn oxides read 0.45 to 0.75, and no oxide of Hf or Zr could be checked. Other temperatures are nearly unchecked, and the cold values can be much lower still, as Si₃N₄'s was at 100 K.", "cautions": ["Some of these results are doubtful; see the notes after them."], "at_300_k_w_per_m_k": 1.27, "along_x_y_and_z_at_300_k_w_per_m_k": [1.36, 1.29, 1.16], "by_temperature_w_per_m_k": {"100 K": 0.5, "150 K": 0.784, "200 K": 0.997, "250 K": 1.15, "300 K": 1.27, "400 K": 1.42, "500 K": 1.51, "600 K": 1.57}, "notes_on_the_results": {"cautions": ["In this cell, halving or doubling the Gaussian changes the value at 100 K by 10%."]}}, "dielectric_response": {"method": "Perturbation theory in r²SCAN+rVV10 by our DFT code, on a shifted 2×2×2 mesh, with the ions' part from the harmonic modes at Γ. One soft mode can dominate that part in a cell.", "known_error": "These weren't themselves checked against measurements. In 356 oxide cells both constants were a median 2% above those of a method in VASP, whose static constant erred by about 25% against measured oxides. That one was 1.6 to 1.8 times too high for five of nine films with much La or Zr, and only 0.4 to 0.6 of the four highest measured constants, those of Nb₂O₅, SrTa₂O₆, LaLuO₃ and a bismuth borate.", "electronic_dielectric_constant": 3.15, "static_dielectric_constant": 7.83, "mean_born_charges_e": {"Al": 2.74, "N": -2.23, "O": -1.89, "Si": 3.23}}, "run_times": ["r²SCAN+rVV10 relaxation, perturbation theory with a field and Allen–Feldman sums in our DFT code (102 atoms): 372 s on 16 vCPUs (AMD EPYC)."]}